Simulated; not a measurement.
{"formula": "K2AgGeBr5", "space_group": "Cmc2_1", "property": "relaxed structure and formation energy", "method": {"name": "r²SCAN+rVV10", "program": "dft"}, "notes": ["A learned potential took the relaxation's first steps, and DFT finished it. No distortion of lower symmetry was looked for, except any that an order of spins or orbitals brings, so the crystal may be unstable against one.", "The hull is built from a list of measured and predicted phases of these elements, in the same method. Most of those were relaxed by a learned potential and then loosely by DFT, which in a few left the potential's cell as it was.", "In our tests the cohesive energies of 22 transition metals missed by 0.4 eV per atom on average, and a compound carries its elements' errors in proportion.", "A label such as K1 counts that element's sites, in the structure's order.", "The formation energy is relative to bcc K, fcc Ag, diamond Ge and solid Br₂.", "Our list of phases has no other structure of this formula, so none was compared.", "r²SCAN+rVV10 puts Cu's and Ag's filled d levels too high, so such a compound's gap is typically 1 to 2 eV too narrow, and can close."], "caution": "Some of these results are doubtful; see the notes after them.", "structure": {"cell": {"a": 4.273, "b": 18.55, "c": 13.602}, "sites": [["K", "4a", 0, 0.1076, 0], ["K", "4a", 0, 0.1293, 0.381], ["Ag", "4a", 0, 0.4573, 0.2329], ["Ge", "4a", 0, 0.2125, 0.6724], ["Br", "4a", 0, 0.0545, 0.6224], ["Br", "4a", 0, 0.2816, 0.0339], ["Br", "4a", 0, 0.3018, 0.3148], ["Br", "4a", 0, 0.3541, 0.6868], ["Br", "4a", 0, 0.4967, 0.9114]], "relaxed_in": "r²SCAN+rVV10", "before_relaxation": {"source": "a calculated one from the Alexandria database", "space_group": "Cmc2_1", "cell": {"a": 4.344, "b": 19.23, "c": 14.233}, "sites": [["K", "4a", 0, 0.0964, 0], ["K", "4a", 0, 0.1291, 0.3681], ["Ag", "4a", 0, 0.4458, 0.2189], ["Ge", "4a", 0, 0.2203, 0.6467], ["Br", "4a", 0, 0.0628, 0.6088], ["Br", "4a", 0, 0.2709, 0.0095], ["Br", "4a", 0, 0.2951, 0.2779], ["Br", "4a", 0, 0.3569, 0.6721], ["Br", "4a", 0, 0.4999, 0.8877]]}}, "values": {"formation_energy_eV_per_atom": -1.164, "energy_above_hull_meV_per_atom": 25, "cohesive_energy_eV_per_atom": 3.0, "band_gap_eV": 2.13, "gap_is_direct": true, "least_direct_gap_eV": 2.13, "density_g_per_cm3": 4.06, "volume_Å3_per_atom": 29.95, "magnetic_order": "none", "dimensions_of_bonding": 3, "is_polar": true, "nearest_neighbours_Å": {"Ag–Br": 2.57, "Ge–Br": 2.63, "K–Br": 3.19}, "neighbours": {"K1": "8 Br at 3.20 to 3.71 Å", "K2": "8 Br at 3.19 to 3.56 Å", "Ag": "4 Br (1 at 2.57, 2 at 2.62 and 1 at 3.09 Å) [AgBr₄, with angles of 88, 97, 109 and 125°; 1 more Br at 3.55 Å]", "Ge": "6 Br at 2.63 to 3.01 Å [GeBr₆ octahedron, uneven bonds, angles 84 to 97°]", "Br1": "2 Ag at 2.62 Å (109° apart), 1 Ge at 3.01 Å and 2 K at 3.44 and 3.56 Å", "Br2": "2 Ge at 2.85 Å (97° apart) and 3 K (1 at 3.26 and 2 at 3.41 Å)", "Br3": "2 Ge at 2.90 Å, 1 Ag at 3.09 Å and 3 K (1 at 3.32 and 2 at 3.71 Å)", "Br4": "1 Ge at 2.63 Å and 4 K (2 at 3.40 and 2 at 3.41 Å)", "Br5": "1 Ag at 2.57 Å and 4 K (2 at 3.19 and 2 at 3.20 Å)"}, "shortest_distances_of_other_pairs_Å": {"Ag–Ge": 3.89}, "lowest_mixture_of_other_formulas": [{"formula": "K3Ge2Br7", "space_group": "P2_1/c", "share_of_atoms": 0.667, "formation_energy_eV_per_atom": -1.308, "structure_is_by_analogy": true}, {"formula": "AgBr", "space_group": "Fm-3m", "share_of_atoms": 0.222, "formation_energy_eV_per_atom": -0.436, "structure_is_from": "the Materials Project"}, {"formula": "KBr", "space_group": "Fm-3m", "share_of_atoms": 0.111, "formation_energy_eV_per_atom": -1.979, "structure_is_from": "the Materials Project"}], "energy_above_that_mixture_meV_per_atom": 25}, "notes_on_the_results": {"notes": ["The crystal's relaxation moved far from the starting structure.", "Through its 4 Br, Ag shares edges with 2 Ge, and corners with 2 Ag (Ag–Br–Ag 109°). Through its 6 Br, Ge shares edges with 2 Ag and 2 Ge. That count leaves out K.", "No moments survive from a start with parallel spins.", "The band gap is direct, at Γ."], "on_the_method": {"known_error": "On compounds with a large volume per atom in our tests, it missed measured formation enthalpies by 0.06 eV per atom and volumes by 1.7% on average. Its competing phases and elements may have used any of our builds. Put on one zero, their energies agreed within 0.13 meV per atom in nine of ten, but about one magnetic run in fifty ended in another state."}}, "run_times": {"relaxation_and_ground_state": ["The learned potential PET-MAD, first guess at the structure, which DFT may not use (18 atoms): 12 s on 4 vCPUs (Intel Xeon).", "r²SCAN+rVV10 single point (18 atoms, 20 k-points, spin-polarised): 41 s on 4 vCPUs (Intel Xeon).", "r²SCAN+rVV10 single point (18 atoms, 80 k-points): 19 s on 16 vCPUs (Intel Xeon).", "r²SCAN+rVV10 relaxation (18 atoms, 20 k-points, 10 steps): 18 s on 16 vCPUs (Intel Xeon).", "r²SCAN+rVV10 single point with band energies (18 atoms, 20 k-points, bands at 54 k-points): 25 s on 16 vCPUs (Intel Xeon).", "r²SCAN+rVV10 single point with band energies (18 atoms, 20 k-points, bands at 5 k-points): 17 s on 4 vCPUs (Intel Xeon).", "Together these used 21 vCPU-minutes."]}}